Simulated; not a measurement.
{"formula": "Ti6SiAs2", "space_group": "P-62m", "property": "surface energy and work function", "of": {"face": "(1 0 -1 0)", "termination": "Ti, with As at 0.41 Å beneath it as cut"}, "method": {"name": "r²SCAN on a slab", "program": "dft", "known_error": "In our r²SCAN tests, work functions were 0.2 eV too low on average and up to 0.7 (37 faces of 16 crystals), and five elements' mean surface energies within 21% of measurement; compounds' are untested."}, "notes": ["The surface stress is rough: in our test on one face of a metal, it went from 0.8 to 1.9 N/m with the mesh and the thickness.", "The cut breaks 24.6 Ti–As (2.58 to 2.74 Å) and 16.4 Ti–Ti (2.96 Å) bonds per nm², for the two new faces together.", "The slab is bare and stoichiometric. A learned potential (PET-OMat) chose its cut and starting positions, from which r²SCAN relaxed it. A reconstruction may have been missed, and no other thickness was tried."], "structure": {"cell": {"a": 6.756, "c": 3.614}, "sites": [["Ti", "3f", 0.4035, 0, 0], ["Ti", "3g", 0.751, 0, 0.5], ["Si", "1a", 0, 0, 0], ["As", "2d", "1/3", "2/3", 0.5]], "relaxed_in": "r²SCAN", "starting_structure": "a guess, made by putting other elements into another crystal's structure, and relaxing or resizing it with learned potentials", "slab": {"atoms": 27, "thickness_A": 17.6, "surface_cell": {"a": 3.61, "b": 6.76, "gamma": 90.0}}}, "values": {"surface_energy_J_per_m2": 1.92, "work_function_eV": 3.81, "tensile_surface_stress_averaged_over_directions_N_per_m": 0.7, "outer_atoms_move_out_from_slab_middle_A": {"Ti": -0.25}}, "ground_state": {"method": "r²SCAN", "program": "dft", "energy_above_hull_meV_per_atom": 0, "magnetic_order": "none"}, "run_times": {"this_property": ["The learned potential PET-OMat, first guess at the structure, which DFT may not use (9 atoms): 13 s on 4 vCPUs (Intel Xeon).", "The learned potential PET-OMat, screening and relaxations of candidate slabs, 3 runs (at most 112 atoms): from 22 s (1 face) to 4.0 min (10 faces) on 16 vCPUs (AMD EPYC), summing to 6.0 min.", "r²SCAN relaxation in a fixed cell, 3 runs (cell with vacuum, 5 steps): from 51 s (27 atoms, 36 k-points) to 2.2 min (36 atoms, 40 k-points) on 16 vCPUs (Intel Xeon), summing to 4.4 min.", "r²SCAN single point, 3 runs (cell with vacuum): from 35 s (27 atoms, 64 k-points) to 75 s (27 atoms, 120 k-points) on 16 vCPUs (Intel Xeon), summing to 2.6 min.", "r²SCAN single point, 3 runs (9 atoms): from 27 s (1,152 k-points) to 1.8 min (1,440 k-points) on 4 vCPUs (Intel Xeon), summing to 3.3 min.", "Together these used 3.7 vCPU-hours.", "These runs were for 3 cuts of its faces together."]}}